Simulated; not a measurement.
{"what": "The least recoil energy that knocks InF off a surface, as in sputtering and in the ion step of plasma atomic layer etching", "surface": "bare amorphous InGaZnO₄, then modified (added HF: 4 in the cell, or 3.4 per nm²)", "kick": "It's given to the group InF, led by its In, along the outward normal. All its atoms get the same velocity, whereas a real collision usually hits one. Of a recoil of the In alone, only 86% would be the motion of the group as a whole, so its threshold could be quite different.", "series": "Other records change the material, its ending, the modifier, its coverage, the kicked atoms or the angle.", "method": "Born–Oppenheimer molecular dynamics in plane-wave PAW DFT, with r²SCAN in VASP, a cutoff of 400 eV and no dipole correction. It has Γ alone, Gaussian smearing of 0.08 eV, whose free energy it follows, and the PAW files F, Ga_d, H, In_d, O and Zn.", "search": "The kicked atoms are given one common velocity, and the rest start still, at 0 K. Velocity Verlet moves them on VASP's forces, with no thermostat and a time step that keeps each move under about 0.1 Å. As bonds stretch, the electrons are solved again from spin-polarised starts, and a lower state is taken. A trial near the threshold then goes back to about where that state became the lower. The energy that it still gains is added to the outward motion of the kicked atoms and their ligands. A trial ends once the leading atom has turned back, or has come clear, with whatever it carries, by 2.5 Å more than the covalent radii's sum and at least 4 Å, or by 0.8 Å less once it's over the whole slab and pulled by under 0.2 eV/Å. One that does neither in 1.6 ps or 700 steps, or that nears the slab's next image, counts as not leaving. One that is clear counts as leaving if it has energy to spare. That is its kinetic energy along the normal, less the binding that remains and the numerical drift of the total energy, of which a hot molecule, or one with atoms that weren't kicked, is charged only its rise's share. The binding comes from the slab and the fragment calculated apart, each neutral and as it stands. Kicks are tried until one that takes it off and one that doesn't lie within 6%. That assumes that a stronger kick never does less, which can fail where the atom runs into others or can take them with it. Where that seemed likely, a weaker kick was tried too.", "limits": "This is one site and one direction, and counts only the first flight. What leaves is taken to be neutral, and the electrons stay in their lowest state that was found. Their total spin is free to change, which a real flight may be too quick for, and would then cost more. There are no vibrations, which would spread the threshold, and no spin–orbit coupling, which would lower it for a heavy open-shell atom. It isn't the ion energy at which sputtering begins, since an ion passes on only part of its energy, and that has to be turned outwards.", "check_against_measurements": "Three thresholds in r²SCAN were checked against electron-beam damage. A threshold's largest part is the energy to free an atom, which was checked by 24 elements' cohesive energies, without zero-point or spin–orbit terms. In r²SCAN those are a mean of 0.36 eV (6%) off, and the differences between elements 0.51 eV (25%), of which 94% have the right sign. The three thresholds meet the marks that were set beforehand, and those differences miss theirs, of 20%. Neither check has a surface of this sort, so it's unchecked.", "slab": "Ga₁₂In₁₂Zn₁₂F₄H₁₀O₅₁, over 116 Å². The slab was cut from a glass that the learned potential PET-MAD-S 1.6 quenched from the melt, and that r²SCAN+rVV10 relaxed to zero stress. Its lower part is held, and carries three split water molecules. That potential placed the water, and annealed the slab, and r²SCAN+rVV10 then chose among several forms. Of the surface before its modification: This is one patch of 1.2 nm² of one glass, whose sites differ from each other and from other patches'. The modified layer is the lowest, in r²SCAN+rVV10 in our DFT code, of those that learned potentials proposed after 6,179 trial structures. A plasma leaves a layer that is less ordered, and often thicker. Its lattice is r²SCAN+rVV10's, from our DFT code. Its free atoms were relaxed in r²SCAN in VASP, to a largest force of 0.02 eV/Å.", "threshold_in_r²SCAN": {"eV": 13.7, "between_eV": [13.5, 13.99], "found": "as the middle of those two kicks, to within 1.8%", "the_In_leaves_just_above_it_as": "InF(OH)"}, "the_kicked_atoms": {"about": "In r²SCAN, before the kick. Bonds are judged by distance, up to 1.25 times the covalent radii's sum, but none is counted between a compound's cations, and only one for an H on a non-metal. Bader's charges scatter by about 0.1 e between like atoms.", "kicked_mass_Da": 133.8, "depth_of_the_In_under_the_highest_atom_Å": 1.92, "bonds_to_the_rest_Å": {"In–O": [2.05, 2.1, 2.19, 2.24]}, "bonds_within_the_group_Å": {"In–F": [2.05]}, "in_the_way": "Going straight, a kicked In would pass 1.80 Å from O 90. They're 2.10 Å apart at rest, and their covalent radii sum to 2.08. That atom is carried off too.", "Bader_charges_e": {"the_kicked_In": 1.99, "the_whole_group": 1.23, "mean_of_the_atoms_that_hold_it": {"O": -1.27}}, "the_slab's_gap_on_these_k_points_eV": 2.12}, "frozen_removal_energy": {"about": "The energy to take the kicked atoms far away with every atom frozen, theirs and the slab's, as single points on the r²SCAN structure. The slab and the free atoms are each neutral, and each the lowest that a few starting spins led to. The other methods start from r²SCAN's electronic states, and only rVV10 has long-range dispersion. Nothing relaxes, so it's more than a desorption energy.", "eV": {"r²SCAN": 8.07, "r²SCAN+rVV10": 8.39, "PBEsol": 7.62, "RPBE": 5.97, "HSE06": 8.18}, "the_methods": "agree that it costs energy", "spread_eV": 2.41, "spread_%_of_r²SCAN's": 29.9, "moments_in_r²SCAN_μB": {"free InF": 0, "the slab that is left": 2.0}}, "trials_in_r²SCAN": [{"kick_eV": 11.59, "outcome": "the In turned back", "after_fs": 207, "steps_calculated": 138, "highest_rise_of_the_group's_centre_Å": 3.11, "drift_of_the_total_energy_%_of_the_kick": 1.7}, {"kick_eV": 13.5, "outcome": "the In turned back", "after_fs": 498, "steps_calculated": 354, "highest_rise_of_the_group's_centre_Å": 3.95, "drift_of_the_total_energy_%_of_the_kick": 4.8}, {"kick_eV": 13.99, "outcome": "InF(OH) leaves", "after_fs": 214, "steps_calculated": 143, "highest_rise_of_the_group's_centre_Å": 4.72, "kinetic_energy_along_the_normal_eV": 1.14, "binding_that_remains_eV": 0.14, "spare_eV": 0.96, "gained_by_changes_of_spin_state_eV": 0.02, "drift_of_the_total_energy_%_of_the_kick": 0.8}, {"kick_eV": 14.49, "outcome": "InF(OH) leaves", "after_fs": 171, "steps_calculated": 114, "highest_rise_of_the_group's_centre_Å": 4.53, "kinetic_energy_along_the_normal_eV": 2.22, "binding_that_remains_eV": 0.18, "spare_eV": 2.03, "gained_by_changes_of_spin_state_eV": 0.05, "drift_of_the_total_energy_%_of_the_kick": 0.2}], "the_slowest_flight_that_left": {"about": "In r²SCAN, after the kick of 13.99 eV. The rise, the kinetic energy and the pull are along the normal, for the centre of mass of the kicked atoms with any ligands that hung on them, less any that have broken away. Their moment is that within the PAW spheres, which hold only part of it.", "columns": ["fs", "rise_Å", "kinetic_energy_eV", "the_cell's_potential_energy_eV", "pull_back_eV_per_Å", "moment_μB"], "rows": [[11.8, 0.52, 12.46, 1.29, 4.36, 0.0], [23.8, 1.01, 10.42, 2.43, 3.81, 0.0], [37.3, 1.5, 8.56, 4.06, 3.81, 0.0], [53.8, 2.05, 6.38, 5.45, 4.33, 0.0], [70.3, 2.5, 4.42, 6.26, 3.53, 0.19], [92.8, 3.02, 3.01, 7.82, 2.66, 0.3], [119.8, 3.51, 1.66, 9.53, 2.51, 0.38], [157.3, 4.0, 1.13, 10.38, -1.24, 0.46], [196.3, 4.51, 1.02, 10.67, 0.89, 0.36]], "hardest_pull_eV_per_Å": 4.47, "at_a_rise_of_Å": 2.26, "as_InF(OH)_comes_clear": {"angle_from_the_normal_deg": 5, "kinetic_energy_of_its_sideways_motion_eV": 0.01, "kinetic_energy_of_its_rotation_and_vibration_eV": 0.66, "kinetic_energy_of_the_slab_eV": 2.05, "largest_move_of_an_atom_of_the_slab_Å": 3.16}}, "tests_of_the_method": {"The frozen removal energy in r²SCAN on a shifted 2×2 mesh": {"eV": 8.09, "difference_eV": 0.02, "difference_%": 0.3}}, "structure": {"about": "In Å, with atoms counted from 0.", "cell": [[10.829, 0.0, 0.0], [0.318, 10.751, 0.0], [0.0, 0.0, 26.0]], "symbols": ["O", "O", "Zn", "Zn", "O", "In", "In", "O", "O", "O", "Zn", "O", "O", "In", "Ga", "Ga", "O", "O", "O", "O", "O", "Zn", "O", "In", "In", "O", "O", "O", "O", "In", "O", "In", "Zn", "O", "Ga", "Zn", "In", "O", "Zn", "O", "O", "H", "H", "O", "H", "H", "O", "H", "H", "In", "O", "O", "O", "O", "Ga", "O", "O", "Zn", "O", "O", "Ga", "O", "O", "O", "O", "Ga", "Ga", "In", "Zn", "O", "Zn", "In", "In", "Ga", "O", "O", "O", "O", "Ga", "O", "O", "Zn", "O", "Zn", "O", "O", "O", "O", "O", "Ga", "O", "Ga", "Ga", "H", "H", "F", "H", "H", "F", "F", "F"], "positions": [[8.868, 9.608, 3.05], [4.489, 2.702, 5.114], [3.717, 7.121, 3.902], [6.086, 3.032, 4.03], [6.423, 4.947, 3.963], [3.377, 4.463, 5.578], [2.622, 1.39, 5.402], [1.716, 3.176, 5.243], [3.888, 10.652, 4.162], [0.259, 7.92, 5.051], [0.766, 6.134, 4.088], [2.601, 5.678, 4.016], [10.501, 5.272, 5.447], [7.698, 0.346, 4.124], [4.83, 9.322, 5.173], [9.493, 8.29, 4.071], [5.386, 7.717, 4.442], [3.435, 8.628, 6.243], [8.09, 4.944, 6.619], [6.345, 10.305, 5.376], [8.415, 7.617, 5.45], [1.709, 9.127, 5.236], [9.246, 10.39, 5.787], [6.727, 6.307, 5.645], [10.23, 7.105, 6.838], [7.258, 2.042, 5.269], [2.184, 5.177, 7.183], [3.678, 0.929, 7.12], [9.913, 2.411, 6.734], [0.573, 3.853, 6.89], [4.987, 5.459, 6.582], [7.68, 9.351, 6.783], [4.381, 7.154, 7.381], [0.994, 0.127, 5.881], [10.218, 0.599, 6.681], [8.079, 2.971, 6.749], [5.629, 1.426, 6.6], [6.286, 7.765, 7.385], [2.419, 8.978, 7.968], [6.467, 2.804, 7.964], [10.09, 6.826, 2.95], [9.985, 6.903, 2.0], [9.552, 5.044, 5.396], [6.706, 1.677, 2.732], [6.159, 1.301, 2.038], [6.772, 5.285, 3.134], [2.513, 8.651, 3.381], [1.832, 8.44, 2.737], [3.297, 10.146, 3.561], [2.28, 5.461, 9.279], [0.577, 8.483, 7.898], [3.289, 7.318, 8.945], [10.399, 5.523, 8.217], [7.165, 5.711, 9.209], [10.287, 9.328, 9.091], [8.782, 8.324, 8.425], [6.603, 0.087, 7.972], [5.652, 4.568, 8.313], [3.008, 10.124, 9.331], [1.535, 2.379, 8.177], [2.895, 1.198, 8.869], [9.979, 0.334, 8.527], [4.239, 4.629, 9.687], [4.421, 1.671, 9.905], [8.926, 3.281, 9.209], [8.666, 4.966, 8.441], [7.138, 7.556, 9.128], [6.5, 1.237, 9.615], [4.07, 8.604, 10.244], [3.084, 8.937, 11.891], [9.234, 0.323, 11.797], [1.573, 2.644, 12.148], [10.744, 2.135, 9.482], [4.729, 3.267, 10.792], [6.943, 6.078, 13.427], [8.337, 7.845, 11.255], [1.621, 1.365, 10.551], [10.215, 6.68, 12.928], [8.381, 3.318, 11.01], [7.746, 10.806, 11.089], [1.064, 4.182, 10.595], [-0.506, 8.343, 12.094], [9.744, 2.111, 11.478], [1.921, 10.292, 11.166], [3.675, 3.21, 12.347], [6.584, 2.927, 11.014], [5.981, 8.56, 10.158], [9.082, 4.904, 11.545], [10.833, 9.665, 10.84], [8.387, 6.387, 12.428], [0.923, 4.324, 13.226], [7.067, 9.174, 11.539], [10.96, 5.356, 11.777], [6.474, 6.915, 13.579], [0.453, 4.341, 14.068], [1.646, 11.641, 13.17], [3.628, 9.161, 12.658], [3.836, 3.917, 12.987], [1.037, 6.733, 10.746], [-1.323, 9.783, 13.216], [6.104, 8.951, 13.035]], "held_atoms": [0, 1, 2, 3, 4, 5, 6, 7, 8, 9, 10, 11, 12, 13, 14, 15, 16, 17, 18, 19, 20, 21, 22, 23, 24, 25, 26, 27, 28, 29, 30, 31, 32, 33, 34, 35, 36, 37, 38, 39, 40, 41, 42, 43, 44, 45, 46, 47, 48], "kicked_atoms": [71, 95], "direction_of_the_kick": [0, 0, 1], "moves_of_over_0.2_Å_by_the_end_of_the_trial_at_13.99_eV": {"O 58": [-0.3, 0.09, 0.2], "O 59": [0.01, 0.08, 0.46], "O 64": [0.08, 0.17, 0.17], "In 67": [-0.18, -0.11, 0.03], "O 69": [0.42, 0.05, 0.22], "Zn 70": [-0.25, -0.12, 0.19], "In 71": [0.13, -0.66, 4.79], "In 72": [0.11, 0.46, 0.53], "O 74": [0.2, -0.04, 0.38], "O 76": [-0.53, -1.23, 2.87], "O 79": [-0.22, -0.06, 0.1], "O 80": [0.01, -0.07, 0.37], "O 82": [-0.12, -0.16, 0.11], "Zn 83": [0.0, -0.25, 0.74], "O 84": [0.43, 0.46, 0.42], "O 87": [-0.06, -0.03, 0.3], "Ga 89": [0.04, 0.08, 0.24], "O 90": [-0.23, -1.31, 2.31], "H 93": [0.08, -0.12, 0.4], "H 94": [0.59, -0.47, 1.8], "F 95": [0.87, 3.11, 4.29], "H 96": [0.61, -0.14, 0.09], "H 97": [0.89, 0.33, 0.25], "F 98": [-0.15, -0.23, -0.17], "F 99": [-0.17, -0.23, 0.08]}}, "run_times": ["r²SCAN relaxation in VASP (101 atoms): 985 s on 32 vCPUs (AMD EPYC).", "single point in VASP (r²SCAN), 6 runs (97 to 101 atoms): 103 to 1,438 s each on 32 vCPUs (AMD EPYC, Intel Xeon).", "single points of a free atom or molecule in VASP, in several spin states (r²SCAN), 3 runs (2 to 4 atoms): 66 to 116 s each on 16 vCPUs (AMD EPYC).", "a leg of a r²SCAN trajectory in VASP, 15 runs (101 atoms): 849 to 5,351 s each on 32 vCPUs (AMD EPYC, Intel Xeon).", "single points in VASP (r²SCAN, r²SCAN+rVV10, PBEsol, RPBE), 2 runs (99 to 101 atoms): 183 to 733 s each on 32 vCPUs (AMD EPYC).", "single points of a free atom or molecule in VASP, in several spin states (r²SCAN, r²SCAN+rVV10, PBEsol, RPBE) (2 atoms): 79 s on 16 vCPUs (AMD EPYC).", "r²SCAN single point in VASP, with Bader's charges by critic2 (101 atoms): 138 s on 32 vCPUs (Intel Xeon).", "single points in VASP (r²SCAN, HSE06), 2 runs (99 to 101 atoms): 835 to 2,290 s each on 32 vCPUs (AMD EPYC).", "single points of a free atom or molecule in VASP, in several spin states (r²SCAN, HSE06) (2 atoms): 91 s on 16 vCPUs (Intel Xeon)."]}